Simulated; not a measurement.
{"formula": "C20H18N2O8", "space_group": "P-1", "property": "band gap", "method": {"name": "HSE06, without phonons or spin–orbit coupling, but for the values that name the coupling", "program": "dft", "known_error": ""}, "notes": ["Coordinates of k are in the reciprocal axes of the conventional cell."], "values": {"band_gap_eV": 3.35, "gap_type": "indirect, but nearly direct", "valence_top_at": "zone-boundary point k = (0, 0.5, 0)", "conduction_bottom_at": "zone-boundary point k = (0, 0.5, −0.5)", "least_direct_gap_eV": 3.36, "least_direct_gap_at": "zone-boundary point k = (0, 0.5, −0.5)", "band_gap_with_spin_orbit_eV": 3.35}, "structure": {"cell": {"a": 5.629, "b": 8.64, "c": 10.694, "alpha": 112.32, "beta": 99.69, "gamma": 106.66}, "sites": [["C", "2i", 0.0231, 0.2286, 0.2615], ["C", "2i", 0.0373, 0.3618, 0.1006], ["C", "2i", 0.0413, 0.5225, 0.9515], ["C", "2i", 0.0487, 0.6621, 0.79], ["C", "2i", 0.1979, 0.2726, 0.0474], ["C", "2i", 0.2625, 0.1647, 0.1023], ["C", "2i", 0.3373, 0.7065, 0.4803], ["C", "2i", 0.4101, 0.2192, 0.6829], ["C", "2i", 0.4555, 0.8733, 0.2548], ["C", "2i", 0.4608, 0.2894, 0.5934], ["H", "2i", 0.0376, 0.7932, 0.6539], ["H", "2i", 0.1764, 0.4702, 0.9057], ["H", "2i", 0.1693, 0.5951, 0.7426], ["H", "2i", 0.2191, 0.0566, 0.2433], ["H", "2i", 0.2086, 0.8415, 0.3948], ["H", "2i", 0.2692, 0.2801, 0.9613], ["H", "2i", 0.2436, 0.2297, 0.7191], ["H", "2i", 0.3811, 0.0894, 0.0651], ["H", "2i", 0.3373, 0.3554, 0.5662], ["O", "2i", 0.1682, 0.7802, 0.46], ["O", "2i", 0.2711, 0.9127, 0.2989], ["O", "2i", 0.3322, 0.636, 0.5601], ["O", "2i", 0.4706, 0.0917, 0.8377], ["N", "2i", 0.1734, 0.1446, 0.2062]], "relaxed_in": "r²SCAN+rVV10", "starting_structure": "a measured one from the Crystallography Open Database"}, "ground_state": {"method": "r²SCAN+rVV10", "program": "dft", "energy_above_hull_meV_per_atom": 225, "band_gap_eV": 2.36, "magnetic_order": "none"}, "notes_on_the_results": {"notes": ["Spin–orbit coupling doesn't change the gap in r²SCAN on this structure, and so is taken not to change HSE06's.", "The remaining notes are on the crystal's structure and ground state.", "Its volume ends 5% smaller than in the measured structure from which it began. The calculation leaves out thermal and zero-point expansion."]}, "run_times": {"this_property": ["HSE06 single point with band energies (48 atoms, 24 k-points, bands at 5 k-points): 17 s on 32 vCPUs (Intel Xeon).", "r²SCAN single point, 2 runs (48 atoms): 5 s (24 k-points) and 21 s (112 k-points) on 16 vCPUs (Intel Xeon).", "r²SCAN single point with band energies, 3 runs (48 atoms, 24 k-points): from 10 s (bands at 15 k-points) to 21 s (bands at 114 k-points) on 16 vCPUs (Intel Xeon), summing to 46 s.", "r²SCAN+SOC single point with band energies (48 atoms, 24 k-points, with a search for the band edges over many further k-points): 16 s on 16 vCPUs (AMD EPYC).", "Together these used 33 vCPU-minutes.", "Of these, the runs added for a study of the band edges with spin–orbit coupling (methods run: r²SCAN, r²SCAN+SOC) used 23 vCPU-minutes.", "A calculation may also rest on runs that weren't added for it."]}}